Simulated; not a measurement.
{"formula": "Ca3Pd7In2", "space_group": "R-3m", "property": "plasma frequency and Fermi velocity", "method": {"name": "r²SCAN", "program": "The DFT code and BoltzTraP2 26.3.1", "known_error": "In our tests on 28 metals, its plasma frequencies missed the measured ones by 13% in the median and were mostly too high, most of all in the magnets Fe and FeSn, at 1.7 and 2.6 times the measured."}, "notes": ["BoltzTraP2 interpolated the bands from 663 irreducible k-points. The sums over the Fermi surface are at 300 K, without spin–orbit coupling. The plasma frequency is Drude's, unscreened. All electrons are taken to have one mean free path λ, which isn't calculated. Correlations that make electrons heavier are left out."], "values": {"plasma_frequency_eV": 3.38, "rms_fermi_velocity_1e5_m_per_s": 4.67, "resistivity_times_mean_free_path_1e-16_ohm_m2": 21.2, "lowest_plasma_frequency_eV": 2.99, "highest_plasma_frequency_eV": 4.05, "resistivity_times_mean_free_path_along_best_axis_1e-16_ohm_m2": 15.6, "resistivity_times_mean_free_path_along_worst_axis_1e-16_ohm_m2": 25.9}, "structure": {"cell": {"a": 5.624, "c": 25.78}, "sites": [["Ca", "3a", 0, 0, 0], ["Ca", "6c", 0, 0, 0.14], ["Pd", "3b", 0, 0, 0.5], ["Pd", "18h", 0.1658, 0.8342, 0.2497], ["In", "6c", 0, 0, 0.3335]], "relaxed_in": "r²SCAN", "starting_structure": "a calculated one from the Alexandria database"}, "ground_state": {"method": "r²SCAN", "program": "dft", "energy_above_hull_meV_per_atom": 46, "magnetic_order": "none"}, "notes_on_the_results": {"notes": ["The plasma frequency is 2.99 eV in the ab plane and 4.05 along c, with a root mean square of 3.38. On their own k-mesh, these sums have 0.39 states per eV and atom at the Fermi level.", "The resistivity times λ is 25.9 × 10⁻¹⁶ Ω m² in the ab plane and 15.6 along c, with a harmonic mean of 21.2."]}, "run_times": {"this_property": ["r²SCAN single point with band energies (12 atoms, 196 k-points, bands at 42 k-points): 29 s on 4 vCPUs (AMD EPYC).", "r²SCAN single point with band energies, 6 runs (12 atoms, 196 k-points): from 13 s (bands at 98 k-points) to 29 s (bands at 320 k-points) on 16 vCPUs (AMD EPYC), summing to 2.4 min.", "BoltzTraP2, band interpolation and Boltzmann transport, 4 runs (12 atoms): from 3 s (6 bands, 42 irreducible k-points) to 5 s (7 bands, 663 irreducible k-points) on 4 vCPUs (AMD EPYC), summing to 17 s.", "Together these used 42 vCPU-minutes."]}}